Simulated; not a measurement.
{"formula": "V12Zn3Ga", "space_group": "Pmmm", "property": "a calculation that gave no result", "of": {"calculation": "magnetocrystalline anisotropy", "settings": {"functional": "r2SCAN", "self-consistent": false}}, "method": {"name": "magnetocrystalline anisotropy, for the crystal as relaxed in r²SCAN", "program": "dft"}, "notes": ["The remaining notes are on the crystal's structure and ground state.", "r²SCAN can give a metal moments that are too large, or that the real one lacks, and can choose the wrong order."], "caution": "The crystal's structure or ground state is in some doubt; see the notes after the results.", "structure": {"cell": {"a": 4.761, "b": 4.803, "c": 9.582}, "sites": [["V", "2m", 0, 0.2515, 0], ["V", "2n", 0, 0.2504, 0.5], ["V", "2s", 0.5, 0, 0.1245], ["V", "2s", 0.5, 0, 0.3729], ["V", "4x", 0.2514, 0.5, 0.2498], ["Zn", "1f", 0.5, 0.5, 0], ["Zn", "2q", 0, 0, 0.2502], ["Ga", "1h", 0.5, 0.5, 0.5]], "relaxed_in": "r²SCAN", "starting_structure": "a calculated one from the Alexandria database"}, "ground_state": {"method": "r²SCAN", "program": "dft", "energy_above_hull_meV_per_atom": 32, "magnetic_order": "antiferromagnetic"}, "notes_on_the_results": {"notes": ["The anisotropy is not settled, since the spins' response to spin–orbit coupling comes out unstable. An unstable response may be the method's fault, or the calculated collinear order may be no minimum.", "The remaining notes are on the crystal's structure and ground state.", "In its magnetic order, a distortion shifts atoms by up to 0.09 Å, which is averaged out in the structure that is given."]}, "run_times": {"this_calculation": ["r²SCAN single point with force-theorem magnetic anisotropy, stopped by an error, 3 runs (16 atoms, 160 k-points, spin-polarised): 2.3 to 8.4 min each on 16 vCPUs, summing to 15 min."]}}